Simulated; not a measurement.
{"formula": "ScMg3Ag2", "space_group": "Pmc2_1", "property": "plasma frequency and Fermi velocity", "method": {"name": "r²SCAN", "program": "The DFT code and BoltzTraP2 26.3.1", "known_error": "In our tests on 28 metals, its plasma frequencies missed the measured ones by 13% in the median and were mostly too high, most of all in the magnets Fe and FeSn, at 1.7 and 2.6 times the measured."}, "notes": ["BoltzTraP2 interpolated the bands from 1008 irreducible k-points. The sums over the Fermi surface are at 300 K, without spin–orbit coupling. The plasma frequency is Drude's, unscreened. All electrons are taken to have one mean free path λ, which isn't calculated. Correlations that make electrons heavier are left out."], "values": {"plasma_frequency_eV": 3.42, "rms_fermi_velocity_1e5_m_per_s": 4.1, "resistivity_times_mean_free_path_1e-16_ohm_m2": 18.9, "lowest_plasma_frequency_eV": 2.51, "highest_plasma_frequency_eV": 4.13, "resistivity_times_mean_free_path_along_best_axis_1e-16_ohm_m2": 13.6, "resistivity_times_mean_free_path_along_worst_axis_1e-16_ohm_m2": 31.7}, "structure": {"cell": {"a": 4.574, "b": 8.532, "c": 6.216}, "sites": [["Sc", "2a", 0, 0.0496, 0], ["Mg", "2a", 0, 0.3096, 0.3716], ["Mg", "2b", 0.5, 0.1985, 0.7002], ["Mg", "2b", 0.5, 0.4402, 0.0804], ["Ag", "2a", 0, 0.3694, 0.8126], ["Ag", "2b", 0.5, 0.1229, 0.267]], "relaxed_in": "r²SCAN", "starting_structure": "a calculated one from the Alexandria database"}, "ground_state": {"method": "r²SCAN", "program": "dft", "energy_above_hull_meV_per_atom": 24, "magnetic_order": "none"}, "notes_on_the_results": {"notes": ["The plasma frequency is 4.13 eV along a, 3.42 along c and 2.51 along b, with a root mean square of 3.42. On their own k-mesh, these sums have 0.54 states per eV and atom at the Fermi level.", "The resistivity times λ is 13.6 × 10⁻¹⁶ Ω m² along a, 18.8 along c and 31.7 along b, with a harmonic mean of 18.9."]}, "run_times": {"this_property": ["r²SCAN single point with band energies, 7 runs (12 atoms, 200 k-points): from 16 s (bands at 69 k-points) to 57 s (bands at 1,008 k-points) on 16 vCPUs (AMD EPYC), summing to 3.5 min.", "BoltzTraP2, band interpolation and Boltzmann transport, 4 runs (12 atoms, 8 bands): from 4 s (69 irreducible k-points) to 8 s (1,008 irreducible k-points) on 4 vCPUs (AMD EPYC), summing to 20 s.", "Together these used 58 vCPU-minutes."]}}